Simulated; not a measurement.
{"formula": "TaNbVRu", "space_group": "P4mm", "property": "Mössbauer parameters", "of": {"nucleus": "99Ru"}, "method": {"name": "r²SCAN", "program": "dft", "known_error": "In our tests its isomer shifts missed 11 measured ones by 0.06 mm/s on average, of a range of 1.9."}, "notes": ["The parameters are for atoms at rest. Velocities are for the γ ray of 89.4 keV. The coupling is eQVzz, for the excited level's tabulated quadrupole moment Q of +231 mb (Stone, IAEA, INDC(NDS)-0833, 2021).", "The isomer shift is against Ru metal, from the density at the nucleus by a straight line that is fitted to the measured shifts of 11 sites. Four of those are complex ions, which we calculated in salts of our own choice. We haven't compared this nucleus's calculated couplings with measured ones.", "Spin–orbit coupling is left out, which can move the gradients at and beside Ta. In our tests it moved some heavy elements' by next to nothing, and Bi's in Bi₂Se₃ by over half."], "structure": {"cell": {"a": 3.135, "c": 6.357}, "sites": [["Ta", "1a", 0, 0, 0], ["Nb", "1a", 0, 0, 0.4923], ["V", "1b", 0.5, 0.5, 0.2469], ["Ru", "1b", 0.5, 0.5, 0.7484]], "relaxed_in": "r²SCAN", "starting_structure": "a calculated one from the Alexandria database"}, "values": {"sites": {"Ru": {"isomer_shift_mm_per_s": 0.02, "quadrupole_coupling_mm_per_s": -0.33, "Vzz_1e21_V_per_m2": -4.26, "asymmetry": 0, "Vzz_axis": "along c"}}}, "ground_state": {"method": "r²SCAN", "program": "dft", "energy_above_hull_meV_per_atom": 16, "magnetic_order": "none"}, "notes_on_the_results": {"notes": ["By Löwdin's projections, Ru's d orbitals hold 7.33 electrons, and dxy + dx²−y² − (dxz + dyz)/2 − dz² is +0.05, with z along the axis of Vzz. These counts move charge from anions to cations, so they compare only between sites with like neighbours, and to about 0.03 electron. A positive imbalance makes Vzz more positive, but uneven p orbitals, which aren't counted, often outweigh it."]}, "run_times": {"this_property": ["r²SCAN single point with electric field gradients (4 atoms, 15,552 k-points): 28 s on 16 vCPUs (AMD EPYC).", "r²SCAN single point with electric field gradients (4 atoms, 6,084 k-points): 32 s on 4 vCPUs (AMD EPYC).", "r²SCAN single point (4 atoms, 3,388 k-points): 27 s on 4 vCPUs (AMD EPYC).", "Together these used 11 vCPU-minutes."]}}